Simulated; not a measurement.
{"property": "migration barrier of a dopant or an impurity", "host": "InGaZnO4", "host_structure": "ordered crystalline", "guest": "Ta", "defect": "interstitial Ta", "charge": 5, "unpaired_electrons": 0, "choice_of_charge": "A rough first look in r²SCAN tried the charges +5, +4, +3 and +2, and set aside +4 and +2, for which it had no lowest form that held its carriers. This one was taken as the lowest of the rest over part of the gap. It needn't be the stable one at a given Fermi level.", "definition": "The highest point of the lowest path that was found on which the guest can travel without end in at least one direction, counted from the defect's lowest form (a form is a relaxed local minimum), at a fixed charge and spin. As for diffusion in equilibrium, the path needn't pass through that form, though a guest that starts there has to get out of it first. The guest may take a host atom's site while that atom stays beside it (within 3.3 Å for the lowest form, unless the path has a lower one, and about 4.6 Å on the way, or 0.3 Å more in the larger cell). It leaves out the energy to form the defect, and any trapping at others.", "method": "Plane-wave PAW DFT in our DFT code, on the host's r²SCAN lattice, with the supercell fixed and all atoms free. Forms were relaxed from many starts and joined by climbing-image elastic bands, in r²SCAN at 420 eV, in 84 sites with one mean-value k-point. The search then went on from its low forms and hops in 252 sites with one mean-value k-point. In all it took 248 relaxations and 219 bands in r²SCAN. r²SCAN's barrier is from single points on the deciding structures, at 520 eV with 2×2×2 k-points. HSE06's adds to each of those the change from r²SCAN to HSE06 in the 84-site cell, where both relaxed the forms and the bands. HSE06 had no search of its own. The barrier has no spin polarisation. Single points at 420 eV, with the searches' k-points, then tested the lowest form and the highest saddle against r²SCAN's triplet and, if that lay under 2.5 eV above, against a start with opposite spins. Warnings about magnetism can come from those. A charged cell has a uniform background, and no correction, which would nearly cancel in a barrier. There is no zero-point, thermal, spin–orbit or added dispersion term.", "known_errors": "Against measured barriers of interstitials, r²SCAN missed 13 in covalent semiconductors, mostly silicon, by 0.11 eV on average (at worst 0.75 too low); 5 of H, Li and He in TiO₂, SnO₂ and In₂O₃ by 0.42 eV on average (at worst 1.15 too low); and 10 loosely measured ones, most in nitrides, by 0.43 eV on average (at worst 1.15 too low). HSE06 did about as well. None was of a halogen or in HfO₂, ZrO₂ or Al₂O₃, and a measured barrier can include trapping or be along a harder direction. The search can miss a lower form or path. A second one, with other random starts and twice the effort, moved 3 of 97 barriers by over 0.1 eV. VASP, on the same structures, came within 0.02 eV of 18 r²SCAN barriers of closed-shell defects in hosts with a gap, on average, and 0.11 at worst.", "doubts": ["Some of these results are doubtful; see the notes after them."], "migration_barrier_eV": {"r2SCAN": 1.65, "HSE06": 1.66}, "r2SCAN_barrier_is_for_travel": "along [0 1 0]", "directions": {"about": "These are r²SCAN's as relaxed, and those by extent count from form A. Directions and planes are in the conventional cell, and stand for their equivalents, which together may span more dimensions than one path does. All but the lowest had a lighter search, and so are upper bounds.", "r2SCAN_barriers_by_extent_of_travel_eV": {"along [0 1 0]": 1.65, "within the (0 0 1) plane": 1.93, "in all three dimensions": 2.74}, "if_it_never_rests_on_a_host_site": {"r2SCAN_barrier_eV": 1.54, "from_a_form_whose_r2SCAN_energy_is_eV": 0.11, "which_is": "Ta 0.7 Å from a site of In, with a displaced In atom 3.1 Å from it. Nearest to the guest are 7 O at 1.96 to 2.18 Å."}}, "path": {"about": "Structures and energies here are r²SCAN's as relaxed, before the final single points, and energies count from form A. A letter stands for all of a form's copies by symmetry, and a hop may be taken either way. Up to five of the lowest forms are listed, with those on the path. Other atoms than those named may lie well off their sites.", "forms": {"A": {"r2SCAN_energy_eV": 0.0, "is": "Ta on a site of Ga, with a displaced Ga atom 3.1 Å from it. Nearest to the guest are 5 O at 1.86 to 2.07 Å."}, "B": {"r2SCAN_energy_eV": 0.11, "is": "Ta 0.7 Å from a site of In, with a displaced In atom 3.1 Å from it. Nearest to the guest are 7 O at 1.96 to 2.18 Å."}, "C": {"r2SCAN_energy_eV": 0.19, "is": "Ta between the sites. Nearest to the guest are 3 O at 1.90 to 1.91 Å and 4 O at 2.18 to 2.36 Å."}, "D": {"r2SCAN_energy_eV": 0.28, "is": "Ta 0.3 Å from a site of In, with a displaced In atom 3.0 Å from it. Nearest to the guest are 6 O at 1.94 to 2.11 Å."}, "E": {"r2SCAN_energy_eV": 0.29, "is": "Ta 0.8 Å from a site of In, with a displaced In atom 3.2 Å from it. Nearest to the guest are 6 O at 1.94 to 2.10 Å."}, "F": {"r2SCAN_energy_eV": 1.42, "is": "Ta between the sites, with a displaced In atom 2.9 Å from it. Nearest to the guest are 5 O at 1.91 to 2.03 Å."}}, "hops": [{"hop": 1, "between": ["B", "F"], "largest_moves": "O by 0.9 Å, O by 0.9 Å, In by 0.8 Å, O by 0.8 Å and Ta by 0.6 Å", "r2SCAN_energies_along_it_eV": [0.11, 0.3, 0.44, 1.21, 1.43, 1.42]}, {"hop": 2, "between": ["C", "F"], "largest_moves": "Ta by 1.4 Å and In by 1.1 Å", "r2SCAN_energies_along_it_eV": [0.19, 0.43, 1.19, 1.65, 1.42], "is_the_highest": true}, {"hop": 3, "between": ["B", "B"], "largest_moves": "In by 3.2 Å", "r2SCAN_energies_along_it_eV": [0.11, 0.27, 0.62, 1.39, 1.62, 1.61, 1.45, 0.58, 0.3, 0.11]}], "a_sequence_of_hops_that_repeats": [1, 2, 2, 1, 3], "at_the_highest_saddle": "Nearest to the guest are 5 O at 1.89 to 2.11 Å and 1 O at 2.34 Å.", "r2SCAN_top_of_the_lowest_path_found_that_passes_through_A_as_relaxed_eV": 2.71}, "r2SCAN_as_relaxed_by_sites_in_the_supercell_eV": {"84": 2.0, "252": 1.65, "84, for the larger cell's form and saddle": 1.6}, "structures": {"about": "The cells are the host's r²SCAN ones. The atoms are those within 4.5 Å of the guest, in Å from it, as r²SCAN relaxed them. The saddle needn't lie beside the lowest form.", "space_group": "P2/m (10)", "conventional_cell_ang": [[5.758, 0.0, 0.0], [0.0, 3.296, 0.0], [-2.003, 0.0, 8.598]], "supercell_ang": [[7.76, 9.887, -8.598], [7.76, -9.887, -8.598], [-9.513, 9.887, -8.598]], "lowest_form": ["Ta 0.00 0.00 0.00", "O -0.88 1.64 -0.07", "O 1.86 0.08 0.16", "O -0.99 -1.63 0.20", "O 0.22 -0.44 -1.89", "O 0.05 0.01 2.07", "Ga 1.27 -2.15 -1.91", "Ga 1.90 0.05 2.55", "Zn -1.06 -1.68 2.60", "Zn -1.02 1.72 2.62", "Ga -0.16 -3.37 0.07", "Ga 0.04 3.41 -0.12", "Zn -2.97 1.68 -0.19", "Zn 3.06 -1.53 0.01", "Zn 2.95 1.75 -0.28", "Zn -3.01 -1.65 -0.21", "O 1.70 -3.02 -0.23", "O -0.25 -3.24 -1.95", "O 0.01 3.25 1.98", "O 1.88 3.30 0.18", "O 2.73 -1.61 2.12", "O 0.05 -3.26 2.03", "In -1.02 1.79 -3.28", "O 2.76 1.64 2.17", "O -0.02 3.31 -2.04", "O -3.90 0.02 0.21", "O 2.96 -1.45 -2.12", "O -2.81 1.68 -2.16", "O -2.85 -1.62 -2.17", "In -1.11 -1.69 -3.40", "O -2.92 1.66 2.13", "O 2.91 1.63 -2.24", "O -2.97 -1.63 2.19", "In 2.13 0.09 -3.58", "O 1.01 -1.84 -3.92", "Ga 1.86 3.31 2.37"], "highest_saddle": ["Ta 0.00 0.00 0.00", "O -1.68 0.84 0.26", "O -0.25 -0.69 -1.79", "O 1.02 1.66 0.00", "O 1.63 -1.05 0.15", "O 0.30 0.35 2.06", "O -1.16 -1.99 0.40", "Zn -1.70 0.90 -2.04", "Ga 1.68 -1.03 -2.06", "In -0.80 -1.44 2.42", "In 2.50 0.61 1.56", "In -0.71 2.40 1.79", "O -0.47 2.35 -2.16", "O 2.43 0.66 -2.09", "Ga 1.41 2.26 -1.93", "Zn -1.42 -2.55 -1.61", "In -3.58 0.70 1.31", "O 0.62 -2.90 2.50", "In 2.44 -2.71 1.35", "O -2.78 -0.93 2.59", "O -3.55 0.69 -1.92", "O 2.41 -2.69 -2.00", "O -1.49 3.89 0.42", "O 4.24 0.68 0.35", "O 3.35 -1.07 2.49", "O 1.37 -1.00 -3.96", "O -1.36 0.64 -4.04", "O -2.71 2.29 2.47"]}, "notes_on_the_results": {"doubts": ["The r²SCAN search in the smaller supercell gave a path whose top lies 0.4 eV above this path's highest saddle in that same cell. The larger one's search is lighter, so a still lower path is likelier than usual.", "In r²SCAN a form with the displaced host atom further from the guest, or the host further rearranged, lies up to 1.2 eV below the lowest compact form. It isn't the zero here, so the barrier may be too low by that much, or the defect may break up before it travels."]}, "warnings_in_any_run_including_those_set_aside": {"cutoff_below_recommended": "The cutoff of 420 eV is below the recommended 500 eV.", "changed_orbitals": "An atom's p, d or f electrons moved to other orbitals or atoms between two SCF runs.", "lost_moment": "An atom or the cell lost its initial magnetic moment.", "changed_spin": "The magnetic moment of an atom or the cell changed by 0.1 Bohr magnetons between two SCF runs.", "barrier_in_doubt": "The path is highest at an end point, so it has no barrier, to the accuracy of force_tolerance.", "neb_end_point": "The first end point is at least 0.014 eV higher than another geometry on the same side of the energy maximum, so the barrier from this end point is underestimated.", "no_starting_moments": "The calculation may have missed a lower-energy magnetic state."}, "run_times": ["a first look at one charge, with several r²SCAN relaxations side by side, in our DFT code (85 atoms): 364 s on 16 vCPUs (AMD EPYC).", "a stretch of the search, which is many r²SCAN relaxations and elastic bands, in our DFT code, 8 runs (85 to 253 atoms): 3,122 to 7,163 s each on 16 vCPUs (AMD EPYC).", "r²SCAN single point, in our DFT code, 2 runs (85 atoms): 18 to 19 s each on 16 vCPUs (AMD EPYC).", "r²SCAN single point, at the higher cutoff and on the finer mesh, in our DFT code, 5 runs (253 atoms): 285 to 322 s each on 16 vCPUs (AMD EPYC).", "relaxations in r²SCAN and then in HSE06, in our DFT code, 3 runs (85 atoms): 79 to 90 s each on 16 vCPUs (AMD EPYC).", "elastic bands in r²SCAN and then in HSE06, with their ends' relaxations, in our DFT code, 2 runs (85 atoms): 315 to 633 s each on 16 vCPUs (AMD EPYC).", "HSE06 single point, in our DFT code (85 atoms): 55 s on 16 vCPUs (AMD EPYC).", "r²SCAN single points that test a closed shell against spin-polarised states, in our DFT code (253 atoms): 628 s on 16 vCPUs (AMD EPYC).", "r²SCAN and HSE06 single points that test a closed shell against spin-polarised states, in our DFT code, 2 runs (85 atoms): 179 to 207 s each on 16 vCPUs (AMD EPYC)."]}